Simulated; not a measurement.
{"formula": "ZnGa2GeN4", "space_group": "I-42m", "property": "point defect", "of": {"defect": "Mg on Ga's site"}, "method": {"name": "HSE06 supercell at one k-point, with the atoms held where r²SCAN left them after a search in PBEsol, and corrected for its size", "program": "VASP 6.6.1, with our DFT code for the band gap and the permittivities, and pydefect 0.10.1 for the correction", "known_error": "Only two deep acceptors' levels were checked, which were 0.06 and 0.13 eV deeper than measured; it binds localised holes less deeply than our study in r²SCAN, by up to 2 eV in the widest gaps."}, "notes": ["Charges from +1 to −1 were calculated, in a supercell of 80 atoms whose images lie 10.0 Å apart. There, at one mean-value k-point, away from Γ, VASP relaxed ten defect structures with PBEsol, and then, with r²SCAN, the best at each charge that the defect held. A relaxation stops, often at its first step in the second functional, once it is predicted to gain under 4 meV more in the first or 8 meV in the second, and that gain is counted. One that runs out of steps may have up to 50 meV left. The size correction (after Kumagai and Oba) uses a static permittivity of 9.9 to 10.1 by axis.", "Only the nearest neighbours are listed, so longer bonds may be left out.", "The remaining notes are on the crystal's structure and ground state.", "The gap in r²SCAN is typically 20 to 30% too narrow, by our tests."], "caution": "Some of these results are doubtful; see the notes after them.", "values": {"host_band_gap_eV": 2.99, "stable_charges": [0, -1], "further_charges_may_be_stable": true, "transition_levels": [{"charges": "0/-1", "above_valence_band_eV": null, "below_conduction_band_eV": null}]}, "structure": {"cell": {"a": 4.524, "c": 8.867}, "sites": [["Zn", "2a", 0, 0, 0], ["Ga", "4d", 0, 0.5, 0.25], ["Ge", "2b", 0, 0, 0.5], ["N", "8i", 0.234, 0.234, 0.3748]], "relaxed_in": "r²SCAN", "starting_structure": "a calculated one from the Alexandria database"}, "ground_state": {"method": "r²SCAN", "program": "our DFT code", "energy_above_hull_meV_per_atom": 6, "magnetic_order": "none"}, "notes_on_the_results": {"notes": ["VASP then ran HSE06 on two of the defect's structures and on the perfect cell, with the atoms held. Those are the states that were stable in r²SCAN or might become so, and the hybrid hasn't tested any other charge. The valence-band top is the perfect cell's highest level, moved by r²SCAN's step from its k-point to the true top, and the gap of 3.0 eV is HSE06's by our DFT code.", "As the Fermi level rises through the gap, the defect's charge goes from 0 to −1. (0/−1) isn't settled: at a charge of 0, the study in r²SCAN, with self-interaction taken out, traps its hole, and the hybrid binds it less than that study does, and by under 0.6 eV if at all, on a structure from that study. It isn't known whether the defect can turn positive.", "Counting from the valence-band top, the study from r²SCAN's energies, in the same gap, has (0/−1) at 0.35 eV. That study's energy at a charge of 0 isn't plain r²SCAN's, whose self-interaction tends to spread a carrier. The trapped hole's energy is taken from its orbital, as calculated in the same structure without that carrier.", "At a charge of −1, it has 4 N at 2.02 Å, where Ga had 4 N at 1.95 Å.", "With self-interaction taken out, the study in r²SCAN traps a hole 0.35 eV from the valence-band top, at a charge of 0. Methods can differ by half an eV or more on such a carrier, even on one structure.", "These further numbers aren't settled. A state at a charge of 0 isn't counted, since a carrier is bound less than in r²SCAN with its self-interaction taken out. If it is counted, then by HSE06's own states, at 0 and −1, (0/−1) lies 0.18 eV above the valence-band top. The energy of so spread a hole depends on the cell. At its one k-point, the perfect crystal's highest filled level lies 0.15 eV below the valence-band top, and the hole gains up to 0.14 eV by exchange with itself.", "No starting structure put a second hole into the first one's distortion, so a state with two may lie lower than any here, which would deepen its level or add one.", "HSE06 often makes so wide a gap too narrow, by a few tenths of an eV or, in the widest, by over 2 eV, so levels may lie further from one edge or both than is given, and one just inside the true gap may be missed."]}, "run_times": {"this_property": ["Our DFT code, r²SCAN single point (8 atoms, 5×5×5 k-mesh): 7 s on 4 vCPUs (AMD EPYC).", "Our DFT code, HSE06 single point (8 atoms, 5×5×5 k-mesh): 13 s on 16 vCPUs (AMD EPYC).", "Our DFT code, r²SCAN single point with band energies (8 atoms, 245 k-points, bands at 4 k-points): 8 s on 4 vCPUs (AMD EPYC).", "Our DFT code, r²SCAN DFPT Γ-point phonons, permittivity and Born charges with their ground state (8 atoms, 147 k-points, further k-points of its own for the field's response): 83 s on 4 vCPUs (Intel Xeon Platinum 8488C).", "pydefect, finite-size charge corrections, 13 runs: 2 to 4 s each on 4 vCPUs, summing to 34 s.", "Its runs, timed or not, include those on the perfect crystal, and the semilocal search for the defect's structures."]}}